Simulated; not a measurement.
{"formula": "Ca2Rh3CuSb4", "space_group": "P-4m2", "property": "Mössbauer parameters", "of": {"nucleus": "121Sb"}, "method": {"name": "r²SCAN", "program": "dft", "known_error": "In our tests its isomer shifts missed 16 measured ones by 0.5 mm/s on average, and its quadrupole couplings missed 83 measured ones of various elements, three of them Sb's, by 10% in the median."}, "notes": ["The parameters are for atoms at rest. Velocities are for the γ ray of 37.13 keV. The coupling is eQVzz, for the ground level's tabulated quadrupole moment Q of −543 mb (Stone, IAEA, INDC(NDS)-0833, 2021). A site's number counts its element's sites in the structure's order.", "The isomer shift is against InSb, from the density at the nucleus by a straight line that is fitted to the measured shifts of 16 sites. In our tests that line put InSb itself at +0.47 mm/s, and not at zero. How well it ranks similar crystals hasn't been tested.", "Spin–orbit coupling is left out, which can move the gradients at and beside Sb. In our tests it moved some heavy elements' by next to nothing, and Bi's in Bi₂Se₃ by over half."], "structure": {"cell": {"a": 4.518, "c": 10.487}, "sites": [["Ca", "2g", 0, 0.5, 0.2419], ["Rh", "1a", 0, 0, 0], ["Rh", "2g", 0, 0.5, 0.6238], ["Cu", "1b", 0.5, 0.5, 0], ["Sb", "1c", 0.5, 0.5, 0.5], ["Sb", "1d", 0, 0, 0.5], ["Sb", "2g", 0, 0.5, 0.8707]], "relaxed_in": "r²SCAN", "starting_structure": "a calculated one from the Alexandria database"}, "values": {"sites": {"Sb1": {"isomer_shift_mm_per_s": 1.46, "quadrupole_coupling_mm_per_s": 6.84, "Vzz_1e21_V_per_m2": -15.6, "asymmetry": 0, "Vzz_axis": "along c"}, "Sb2": {"isomer_shift_mm_per_s": 1.43, "quadrupole_coupling_mm_per_s": 6.79, "Vzz_1e21_V_per_m2": -15.5, "asymmetry": 0, "Vzz_axis": "along c"}, "Sb3": {"isomer_shift_mm_per_s": 1.79, "quadrupole_coupling_mm_per_s": 1.17, "Vzz_1e21_V_per_m2": -2.67, "asymmetry": 0.74, "Vzz_axis": "at right angles to c"}}, "mean_isomer_shift_mm_per_s": 1.62}, "ground_state": {"method": "r²SCAN", "program": "dft", "energy_above_hull_meV_per_atom": 89, "magnetic_order": "none"}, "notes_on_the_results": {"notes": ["By Löwdin's projections, Sb1's valence shell holds 1.55 s and 3.38 p electrons, of which the p orbital along the axis of Vzz holds 1.29 electrons, and the two across it 1.04 each on average; Sb2's valence shell holds 1.55 s and 3.40 p electrons, of which the p orbital along the axis of Vzz holds 1.29 electrons, and the two across it 1.05 each on average; Sb3's valence shell holds 1.57 s and 3.72 p electrons, of which the p orbital along the axis of Vzz holds 1.23 electrons, and the two across it 1.25 each on average. These counts move charge from anions to cations, so they compare only between sites with like neighbours, and to about 0.03 electron. In our tests such counts followed large changes of a gradient, but not always those of about 10%. In a few test crystals an s electron was worth about −19 mm/s of shift, and a p electron +1."]}, "run_times": {"this_property": ["r²SCAN single point with electric field gradients (10 atoms, 1,960 k-points): 34 s on 16 vCPUs (AMD EPYC).", "r²SCAN single point with electric field gradients (10 atoms, 864 k-points): 75 s on 4 vCPUs (AMD EPYC).", "r²SCAN single point (10 atoms, 432 k-points): 79 s on 4 vCPUs (Intel Xeon).", "Together these used 19 vCPU-minutes."]}}